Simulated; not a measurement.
{"formula": "Pb4V2O4(Se2O5)(SeO3)4", "space_group": "Fdd2", "property": "relaxed structure and ground state", "method": {"name": "LAK", "program": "VASP 6.6.1", "in_general": "The crystal is relaxed with density functional theory in VASP, a plane-wave PAW code, using LAK, a meta-GGA functional, with spin. DFT starts from a learned potential's guess (PET-MAD or PET-OMat) where that lies near the starting structure, and from the starting structure too where the guess goes far. A few collinear magnetic orders are tried wherever a moment survives, and the relaxation keeps the starting symmetry unless such an order lowers it. All this is at 0 K, for perfectly ordered crystals, without zero-point energy, spin–orbit coupling, a Hubbard U or long-range dispersion forces. VASP gives the energies, forces and stresses, and our own optimiser moves the atoms and the cell, with the stress corrected for the finite cutoff.", "caveats": ["Spin–orbit coupling, which is left out, may narrow this gap. In our tests on 186 insulators with lead, pooled over methods from PBE and r²SCAN to hybrids and G₀W₀, it took 0.3 eV off the gap in the median, and up to 1.4."]}, "structure": {"cell": {"a": 12.437, "b": 25.285, "c": 13.167}, "sites": [["Pb", "16b", 0.1038, 0.2114, 0], ["Pb", "16b", 0.1187, 0.1304, 0.7184], ["V", "16b", 0.1098, 0.1316, 0.2553], ["Se", "16b", 0.0976, 0.0602, 0.9596], ["Se", "16b", 0.1067, 0.4492, 0.723], ["Se", "16b", 0.1184, 0.0291, 0.5052], ["O", "8a", 0, 0, 0.4429], ["O", "16b", 0.0143, 0.4255, 0.5323], ["O", "16b", 0.0278, 0.405, 0.7907], ["O", "16b", 0.0464, 0.2086, 0.5594], ["O", "16b", 0.0481, 0.0571, 0.8392], ["O", "16b", 0.0605, 0.0564, 0.6089], ["O", "16b", 0.0624, 0.1667, 0.1608], ["O", "16b", 0.0699, 0.2256, 0.8021], ["O", "16b", 0.0741, 0.1551, 0.3947], ["O", "16b", 0.075, 0.3294, 0.4618], ["O", "16b", 0.0857, 0.3695, 0.2035]], "relaxed_in": "LAK", "starting_structure": "a measured one from the Crystallography Open Database", "before_relaxation": {"space_group": "Fdd2", "cell": {"a": 12.215, "b": 25.029, "c": 13.015}, "sites": [["Pb", "16b", 0.1076, 0.2117, 0], ["Pb", "16b", 0.1216, 0.1295, 0.722], ["V", "16b", 0.1074, 0.1321, 0.2568], ["Se", "16b", 0.0979, 0.0598, 0.9608], ["Se", "16b", 0.1096, 0.4501, 0.7256], ["Se", "16b", 0.118, 0.0287, 0.5089], ["O", "8a", 0, 0, 0.4459], ["O", "16b", 0.0154, 0.427, 0.5333], ["O", "16b", 0.0303, 0.4059, 0.7921], ["O", "16b", 0.0435, 0.2107, 0.5601], ["O", "16b", 0.0477, 0.0562, 0.8403], ["O", "16b", 0.0582, 0.0557, 0.6135], ["O", "16b", 0.0593, 0.1678, 0.1602], ["O", "16b", 0.0693, 0.2258, 0.8046], ["O", "16b", 0.0697, 0.1571, 0.3961], ["O", "16b", 0.0772, 0.3317, 0.4604], ["O", "16b", 0.0874, 0.3697, 0.2046]]}}, "values": {"volume_Å3_per_atom": 15.68, "density_g_per_cm3": 5.58, "formation_energy_eV_per_atom": -1.435, "band_gap_eV": 2.6, "least_direct_gap_eV": 2.62, "magnetic_order": "none"}, "measured": ["Measured at an unlisted temperature: a = 12.215 Å, b = 25.029 Å and c = 13.015 Å (Yeon et al., Inorganic Chemistry, 2011; COD 4327891). The relaxed volume is 4.1% larger. In the measured cell, the relaxed fractional coordinates put every atom within 0.08 Å of its measured place."], "notes_on_the_results": {"notes": ["Relaxed Pb₄V₂O₄(Se₂O₅)(SeO₃)₄: space group Fdd2, 66 atoms in the primitive cell, 15.68 Å³ per atom, 5.58 g/cm³", "Neighbours: Pb1 has 7 O at 2.45 to 2.95 Å [2 more O at 3.20 to 3.22 Å]. Pb2 has 7 O at 2.47 to 3.02 Å [1 more O at 3.16 Å]. V has 5 O (2 at 1.64 to 1.65 and 3 at 1.95 to 2.00 Å, the nearest two 110° apart). Se1, Se2 and Se3 have 3 O at 1.67 to 1.84 Å [SeO₃ trigonal pyramid]. O1 has 2 Se at 1.84 Å (127° apart). O2 has 1 Se at 1.73 Å and 1 V at 1.95 Å (Se–O–V 132°). O3 and O9 have 1 Se at 1.73 to 1.75 Å, 1 V at 1.98 to 2.00 Å (Se–O–V 129 to 131°) and 1 Pb at 2.74 to 2.88 Å. O4 and O8 have 1 Se at 1.67 Å and 2 Pb at 2.66 to 3.02 Å. O5 has 1 Se at 1.70 Å and 3 Pb (1 at 2.60, 1 at 2.73 and 1 at 2.95 Å). O6 has 1 Se at 1.69 Å and 1 Pb at 2.47 Å (Se–O–Pb 131°). O7 and O10 have 1 V at 1.64 to 1.65 Å and 1 Pb at 2.45 to 2.50 Å (V–O–Pb 134 to 146°). O11 has 1 Se at 1.72 Å and 2 Pb at 2.52 and 2.55 Å. The shortest Pb–V distance is 3.84 Å.", "DFT ends in this structure both from the starting structure and from a learned potential's guess.", "Formation energy: −1.435 eV per atom, from fcc Pb (space group Fm-3m), bcc V (space group Im-3m, antiferromagnetic in LAK, unlike the real metal), trigonal Se (space group P3_121) and O₂ molecules.", "Magnetism: no moments survive from a start with parallel spins.", "Band gap (LAK): 2.60 eV, indirect, from Γ to a point near k = (0.6, 0, 0). The least direct gap is 2.62 eV, at Γ. Spin–orbit coupling, which is left out, may narrow this gap. In our tests on 186 insulators with lead, pooled over methods from PBE and r²SCAN to hybrids and G₀W₀, it took 0.3 eV off the gap in the median, and up to 1.4. Here k is in the reciprocal axes of the conventional cell."]}, "run_times": {"this_calculation": ["The learned potential PET-OMat, first guess at the structure, which DFT may not use (66 atoms): 19 s on 4 vCPUs (Intel Xeon).", "VASP, LAK single point, 3 runs (66 atoms): from 28 min (9 k-points, spin-polarised, light settings) to 46 min (32 k-points) on 16 vCPUs, summing to 1.7 h.", "The learned potential PET-OMat, finite-difference Hessian to precondition DFT's relaxation, 2 runs (66 atoms): 19 s each on 4 vCPUs (Intel Xeon).", "VASP, LAK relaxation, 2 runs (66 atoms, 9 k-points): 2.2 h (9 steps) and 2.5 h (13 steps) on 16 vCPUs.", "VASP, LAK single point with band energies (66 atoms, 9 k-points, bands at 53 k-points): 2.3 h on 16 vCPUs (Intel Xeon).", "Together these used 139 vCPU-hours."]}}